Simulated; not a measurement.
{"formula": "YCo3Sn2", "space_group": "P6/mmm", "property": "magnetic ground state among collinear orders", "method": {"name": "r²SCAN", "program": "dft", "known_error": "On metals of V to Ni other than oxides and halides in our tests, it told rightly whether a magnet has a net moment or is an antiferromagnet in 82 of 96, made strong magnets' net moments 14% too large on average, and gave moments to 13 of 22 that have no magnetic order. Its competing phases and elements may have used any of our builds. Put on one zero, their energies agreed within 0.13 meV per atom in nine of ten, but about one magnetic run in fifty ended in another state."}, "notes": ["The moments are spins alone, and a site's is that within a sphere whose radius is about 0.4 of its atom's shortest bond.", "The values with spin–orbit coupling rest on a further run, with no atom moved and the spins started along c. All the others leave it out.", "r²SCAN puts the magnetic metals Cr, Fe and Co too low in energy beside many of their compounds, so one that has been made can seem unstable, most of all where that element is among its competing phases.", "Plain r²SCAN's moments in the antiferromagnetic metals that we tested were about right where the measured ones are large, but 1 to 2 μB too high where those are about 2 μB or less. Plain r²SCAN also gives moments, small or large, to many metals that have no magnetic order."], "caution": "Some of these results are doubtful; see the notes after them.", "values": {"magnetic_order": "antiferromagnetic", "kind_of_order_is_decided_in_this_method": true, "net_moment_μB_per_formula_unit": 0.0, "site_moments_μB": {"Co": [1.42, -1.42]}, "with_spin_orbit": {"sizes_of_spin_moments_μB": {"Co": 1.43}}, "without_it_on_the_same_k_points": {"sizes_of_spin_moments_μB": {"Co": 1.43}}, "list_of_orders": [{"order": "the ground state's order (spins opposed in none of the Co–Co pairs at 2.75 Å, all at 4.05 Å and none at 4.76 Å)", "energy_meV_per_magnetic_atom": -45}, {"order": "spins opposed in 2/3 of the Co–Co pairs at 2.75 Å, all at 4.05 Å and 2/3 at 4.76 Å", "energy_meV_per_magnetic_atom": -16.7}, {"order": "parallel spins", "energy_meV_per_magnetic_atom": 0}, {"order": "spins opposed in 1/3 of the Co–Co pairs at 2.75 Å, all at 4.05 Å and 2/3 at 4.76 Å", "energy_meV_per_magnetic_atom": 0.4}]}, "structure": {"cell": {"a": 5.498, "c": 4.019}, "sites": [["Y", "1a", 0, 0, 0], ["Co", "3g", 0.5, 0, 0.5], ["Sn", "2c", "1/3", "2/3", 0]], "relaxed_in": "r²SCAN", "starting_structure": "a guess, made by putting other elements into a known structure and scaling its cell"}, "ground_state": {"method": "r²SCAN", "program": "dft", "energy_above_hull_meV_per_atom": 280}, "notes_on_the_results": {"notes": ["By their coarse meshes of k-points, the list's energies can be several meV off.", "Spins are parallel out to 2.75 Å, and opposed in all of the Co–Co pairs at 4.02 Å and in none at 4.76 Å. The spins form alternating (001) layers, 4.0 Å apart.", "This is the lowest state found from nine collinear starts. The list's distances and energies, per Co, are from rougher runs with fewer k-points, on the structure relaxed from parallel spins. With the two compared states relaxed and with the full k-points, this state lies 45 meV per Co below parallel spins. The list leaves out further states, from +5.2 up."]}}